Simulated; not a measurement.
{"formula": "BaHfV2O8", "space_group": "P-3m1", "property": "Seebeck coefficient against doping and temperature", "of": {"carriers": "holes"}, "method": {"name": "Boltzmann equation at a constant relaxation time, on HSE06's bands with spin–orbit coupling, as our own script fitted them to its levels and r²SCAN's", "program": "The DFT code and BoltzTraP2 26.3.1", "known_error": "In our only tests with gaps over 1 eV in r²SCAN, on three oxides and TiCoSb, whose gaps reach 2.2 eV, it fell short of all 14 measured coefficients, typically by a third."}, "notes": ["BoltzTraP2 interpolated the bands from 57 k-points that symmetry leaves distinct, and misses further points near the edges by about 2 meV.", "Each mass is that of one parabolic band with as many holes and the same conductivity or Seebeck coefficient.", "While one sign of carrier conducts, the coefficient depends on how the relaxation time changes with energy, and not on its length. The second set of values has scattering in proportion to the density of states, which in doped crystals missed measurements by more, nearly always falling short, and sometimes had the wrong sign.", "Doping only moves the Fermi level in the static crystal's bands, which is crude at 10²¹ per cm³. Phonon drag and polarons are left out, and whether the crystal can be so doped or so heated isn't calculated.", "The remaining notes are on the crystal's structure and ground state.", "In our tests on thirteen oxides of pentavalent V, the gap in r²SCAN was from 13% narrower than the measured one to 30% wider, and more often wider."], "caution": "Some of these results are doubtful; see the notes after them.", "values": {"net_doping_per_cm3": [1e+18, 1e+19, 1e+20, 1e+21], "seebeck_coefficient_microvolt_per_K": {"300 K": [631, 432, 235, 75], "600 K": [719, 521, 325, 153], "900 K": [787, 589, 392, 208]}, "seebeck_coefficient_with_scattering_by_density_of_states_microvolt_per_K": {"300 K": [615, 416, 218, 16], "600 K": [666, 468, 269, 72], "900 K": [712, 514, 316, 122]}, "seebeck_coefficient_by_axis_microvolt_per_K": {"a": {"300 K": [630, 431, 233, 66], "600 K": [710, 511, 315, 139], "900 K": [774, 576, 379, 196]}, "c": {"300 K": [996, 802, 618, 331], "600 K": [946, 748, 544, 301], "900 K": [911, 713, 512, 298]}}, "conductivity_over_relaxation_time_1e18_per_ohm_m_s": {"300 K": [0.013, 0.13, 1.3, 11], "600 K": [0.011, 0.11, 1.1, 9.3], "900 K": [0.0086, 0.086, 0.85, 7.6]}, "conductivity_over_relaxation_time_by_axis_1e18_per_ohm_m_s": {"a": {"300 K": [0.019, 0.19, 1.9, 16], "600 K": [0.016, 0.16, 1.5, 13], "900 K": [0.012, 0.12, 1.1, 10]}, "c": {"300 K": [0.00012, 0.0012, 0.014, 1.1], "600 K": [0.0013, 0.014, 0.14, 2.4], "900 K": [0.0024, 0.024, 0.24, 2.8]}}, "fermi_level_below_the_valence_band_top_eV": {"300 K": [-0.14, -0.08, -0.01, 0.11], "600 K": [-0.32, -0.2, -0.08, 0.07], "900 K": [-0.54, -0.36, -0.18, 0.02]}, "conductivity_mass_in_electron_masses": {"300 K": [2.2, 2.2, 2.2, 2.6], "600 K": [2.6, 2.6, 2.6, 3.0], "900 K": [3.3, 3.3, 3.3, 3.7]}, "seebeck_mass_in_electron_masses": {"300 K": [2.9, 2.9, 2.8, 2.6], "600 K": [2.9, 2.9, 2.9, 3.2], "900 K": [3.2, 3.2, 3.3, 3.4]}, "highest_power_factor_over_relaxation_time_1e10_W_per_m_K2_s": {"300 K": 8.0, "600 K": 22, "900 K": 33}, "doping_at_that_power_factor_per_cm3": {"300 K": 2e+20, "600 K": 1e+21, "900 K": 1e+21}, "seebeck_coefficient_at_that_power_factor_microvolt_per_K": {"300 K": 167, "600 K": 153, "900 K": 208}, "gap_of_these_bands_eV": 4.65}, "structure": {"cell": {"a": 5.615, "c": 7.291}, "sites": [["Ba", "1a", 0, 0, 0], ["Hf", "1b", 0, 0, 0.5], ["V", "2d", "1/3", "2/3", 0.2482], ["O", "2d", "1/3", "2/3", 0.0231], ["O", "6i", 0.1644, 0.8356, 0.3215]], "relaxed_in": "r²SCAN", "starting_structure": "a calculated one, made by putting other elements into a structure from the Materials Project or the Crystallography Open Database and relaxing it with the learned potential PET-OMat"}, "ground_state": {"method": "r²SCAN", "program": "dft", "energy_above_hull_meV_per_atom": 0, "magnetic_order": "none"}, "notes_on_the_results": {"notes": ["The bands are r²SCAN's, corrected by a fit to HSE06's own levels at 40 k-points. Near the edges the fit misses a point that is left out of it by about 1 meV, on average.", "The bands have a gap of 4.65 eV, against a gap of 3.50 eV in r²SCAN with spin–orbit coupling.", "Within 0.3 eV of their top, the valence bands have maxima at Γ (one valley), at a point near k = (0, 0.14, 0.29) (one valley, 0.23 eV lower) and at A (one valley, 0.30 eV lower). Here k is in the reciprocal axes of the conventional cell. Valleys with a barrier of under 15 meV between them count as one.", "The values without an axis are for grains of all orientations side by side. It can conduct under 5% as well along c as it does at best, so the coefficient there is of little use.", "The highest power factor is sought among the dopings of 10¹⁷ to 10²¹ per cm³ that give the coefficient the carriers' own sign, and leave the Fermi level within 0.5 eV of the gap. At 600 and 900 K it is still rising at one of those limits."]}, "run_times": {"this_property": ["r²SCAN+SOC single point with band energies, 3 runs (12 atoms, 4×4×4 k-mesh): from 6 s (bands at 6 k-points) to 22 s (bands at 31 k-points) on 16 vCPUs (Intel Xeon), summing to 46 s.", "Gaussian-process model of a hybrid's correction to the bands, 3 runs: 1 s each on 4 vCPUs (Intel Xeon), summing to 3 s.", "HSE06+SOC single point with band energies, 2 runs (12 atoms, 18 k-points, light settings): 94 s (bands at 15 k-points) and 2.3 min (bands at 19 k-points) on 16 vCPUs (Intel Xeon).", "BoltzTraP2, band interpolation and Boltzmann transport (12 atoms, 11 bands, 57 irreducible k-points): 5 s on 4 vCPUs (Intel Xeon).", "BoltzTraP2, band interpolation and search for valleys (12 atoms, 11 bands, 57 irreducible k-points): 2 s on 4 vCPUs (AMD EPYC).", "Together these used 75 vCPU-minutes."]}}